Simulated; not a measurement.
{"what": "The passage of one Ru atom through monolayer 1H-MoSe₂ with one Se vacancy in the upper face.", "series": ["Metals through monolayer 1H-MoSe₂ with one Se vacancy in the upper face (the metal changes)", "Ru through openings in monolayer 1H-MoSe₂ (the opening changes)", "Ru through sheets with one chalcogen vacancy in the upper face (the sheet changes)"], "method": "Plane-wave PAW DFT in our DFT code, with a smooth cutoff about 450 eV, Gaussian smearing of 0.01 eV, a dipole correction and a search for lower electronic states at each minimum and top. Structures, and every value that names no other method, are from r²SCAN+rVV10 on Γ alone, at its own lattice constant. The values of HSE06+rVV10, rev-vdW-DF2, RPBE are single points at those structures, and not their own minima or saddles. HSE06's rVV10 has our DFT code's own fitted damping. RPBE has no dispersion. Each value under energies includes the change that r²SCAN+rVV10 gave on a Γ-centred 3×3 k-mesh. The periodic cell is neutral, with one guest, and the sheet free-standing, with no substrate, metal film or field. Energies are static, with no zero-point or thermal terms, and with collinear spin and no spin–orbit coupling.", "search": "The learned potential PET-MAD-S 1.6 proposed the structures: it dropped the atom on up to ten spots of each face (or of one, where they're alike) and put it at 16 random places in the sheet, all within 2.5 Å of the defect's middle, and relaxed 14 ways through, of which 3 had their minima relaxed in DFT. The minima and tops given here were then relaxed in r²SCAN+rVV10, with every atom free and the cell fixed, the tops by a climbing elastic band. The atom was also dropped into the widest channel in r²SCAN+rVV10 itself. The path is the lowest over all those hops, which may be joined through copies by symmetry. Hops that looked far lower than the highest weren't climbed. No path was tried on which the atom stays behind in place of one of the sheet's, so a lower route may exist.", "lab_check": "The barriers are unchecked, as we found no measured one for a metal's passage through a known opening. Against related measurements, mostly on supported sheets or bulk crystals, r²SCAN+rVV10 missed two of our marks. Taking a top under the free atom's energy plus 0.3 eV as passable, it gave 4 of 5 reported outcomes (3 of them inferred with DFT's help), but not the only one that was blocked, Au at bilayer silica. For K on graphene it gave a binding 46% (0.46 eV) stronger, and a height just over 7% lower, than those on graphite, against marks of 25% and 7%. It met our marks on 6 bond lengths in graphene's holes (1.2% off on average; 4 are EXAFS fits of N-doped carbon powders) and on adatoms' sites and magnetism (5 of 6 right, but not Co's site).", "known_errors": "The search can miss a lower path or minimum. A second one, with other random starts and twice the effort, moved 5 of 58 random cases' barriers by over 0.1 eV: one down by 0.4 eV (53%), and four up by 8 to 14%. Another learned potential led DFT to a barrier over 0.1 eV lower in 2 of 27 (by 4 to 5%), and to such a deeper minimum in 1 of 28 (by 7% of its binding). Cells about twice as large moved 10 barriers by 0.05 eV on average (1.5% of their mean, but 45% of the smallest), and their binding energies by up to 7%, though the cases that depend most on the k-mesh weren't among them. In 4 cases VASP, on the same structures, differed by up to 0.02 eV in the barrier (at most 8%) and up to 0.13 eV in the binding energy (29% of that one).", "definitions": "A minimum counts if the guest has pulled none of the sheet's atoms from its place and lies within 3.3 Å of the defect's axis, or else only where no other was found. A landing is the lowest such one that an atom dropped from that side relaxed into, which can lie within the sheet, or at which the proposed paths stopped at over 2.2 Å from the middle on that side, if the way from there has the same top. A barrier is the path's top over that landing, so it leaves out the energy to get away again afterwards. The binding energy is the free atom's and the empty sheet's, less that of the deepest minimum that counts, which needn't lie on the path. A height is over the sheet's middle plane, as that lies about the atom. The solid metal is hcp Ru.", "empty_sheet": {"cell": "Mo27Se53", "unstrained_lattice_constant_A": 3.304, "faces_are_alike": false, "widest_straight_channel_radius_to_the_nuclei_A": 1.83, "cell_moment_muB": {"r²SCAN+rVV10": 0.0, "HSE06+rVV10": 0.0, "rev-vdW-DF2": 0.0, "RPBE": 0.0}, "highest_filled_and_lowest_empty_level_from_the_upper_vacuum_eV": {"r²SCAN+rVV10": [-5.6, -4.42], "HSE06+rVV10": [-5.84, -4.23]}, "about": "This is the lowest form that was found from starts near the plain cut. One whose atoms have hopped to other sites could be lower.", "largest_move_as_the_opening_relaxed_A": 0.16}, "free_atom_moment_muB": {"r²SCAN+rVV10": 4.0, "HSE06+rVV10": 4.0, "rev-vdW-DF2": 4.0, "RPBE": 4.0}, "outcome": "On the way from below the atom meets a trap, out of which it has to climb about 1.4 eV in r²SCAN+rVV10, more than the barrier from that side. In r²SCAN+rVV10 the cell's moment is 2 μB at the upper landing and 0 at the top, so the barrier assumes that the spin changes freely on the way.", "energies": {"barrier_from_above_eV": {"r²SCAN+rVV10": 3.07, "HSE06+rVV10": 3.32, "rev-vdW-DF2": 2.61, "RPBE": 2.74}, "barrier_from_below_eV": {"r²SCAN+rVV10": 0.65, "HSE06+rVV10": 0.78, "rev-vdW-DF2": 0.35, "RPBE": 0.65}, "binding_energy_eV": {"r²SCAN+rVV10": 4.93, "HSE06+rVV10": 4.75, "rev-vdW-DF2": 5.09, "RPBE": 4.03}, "top_over_the_free_atom_eV": {"r²SCAN+rVV10": -1.86, "HSE06+rVV10": -1.43, "rev-vdW-DF2": -2.48, "RPBE": -1.29}, "deepest_minimum_over_the_solid_metal_eV": {"r²SCAN+rVV10": 1.74}, "top_over_the_solid_metal_eV": {"r²SCAN+rVV10": 4.81}, "deepest_minimum_over_an_adatom_on_the_perfect_sheet_eV": {"r²SCAN+rVV10": -2.46, "HSE06+rVV10": -2.57, "rev-vdW-DF2": -2.29, "RPBE": -2.12}, "top_over_an_adatom_on_the_perfect_sheet_eV": {"r²SCAN+rVV10": 0.61, "HSE06+rVV10": 0.75, "rev-vdW-DF2": 0.32, "RPBE": 0.62}}, "agreement": {"barrier_from_above": "The 4 functionals span 0.71 eV (23% of r²SCAN+rVV10's value), and agree on the sign.", "binding_energy": "The 4 functionals span 1.06 eV (22% of r²SCAN+rVV10's value), and agree on the sign.", "top_over_the_free_atom": "The 4 functionals span 1.19 eV (64% of r²SCAN+rVV10's value), and agree on the sign."}, "rates": {"about": "log₁₀ of the passages a second of an atom at the upper landing, by Arrhenius's law with an assumed, and not calculated, attempt frequency of 10¹³ per second. It leaves out getting away on the far side, and the atom's leaving by easier ways.", "at_100_C": {"r²SCAN+rVV10": -28.5, "HSE06+rVV10": -31.8, "rev-vdW-DF2": -22.3, "RPBE": -24.0, "spread_in_decades": 9.6}, "at_400_C": {"r²SCAN+rVV10": -10.0, "HSE06+rVV10": -11.9, "rev-vdW-DF2": -6.5, "RPBE": -7.5, "spread_in_decades": 5.3}}, "landing_from_above": {"height_A": 1.86, "nearest_neighbours_A": {"Mo": [2.61, 2.63, 2.63]}, "guest_hirshfeld_moment_muB": 1.85, "guest_bader_charge_e": 0.01, "largest_move_of_a_sheet_atom_A": 0.05, "cell_moment_muB": {"r²SCAN+rVV10": 2.0, "HSE06+rVV10": 2.0, "rev-vdW-DF2": 2.0, "RPBE": 2.0}, "highest_filled_and_lowest_empty_level_from_the_upper_vacuum_eV": {"r²SCAN+rVV10": [-4.93, -4.05], "HSE06+rVV10": [-5.46, -3.86]}}, "landing_from_below": {"height_A": -2.75, "nearest_neighbours_A": {"Se": [2.35, 2.35, 2.38], "Mo": [2.69]}, "guest_hirshfeld_moment_muB": 1.35, "guest_bader_charge_e": 0.24, "largest_move_of_a_sheet_atom_A": 0.28, "cell_moment_muB": {"r²SCAN+rVV10": 2.0, "HSE06+rVV10": 2.0, "rev-vdW-DF2": 2.0, "RPBE": 2.0}, "highest_filled_and_lowest_empty_level_from_the_upper_vacuum_eV": {"r²SCAN+rVV10": [-5.33, -4.66], "HSE06+rVV10": [-5.55, -4.43]}}, "top_of_the_path": {"height_A": -0.93, "nearest_neighbours_A": {"Mo": [2.15, 2.57, 2.82], "Se": [2.36, 2.41, 2.8]}, "guest_hirshfeld_moment_muB": 0.37, "guest_bader_charge_e": -0.03, "sheet_bonds_opened": ["Mo–Se from 2.49 to 3.95 Å", "Mo–Se from 2.51 to 3.22 Å"], "largest_move_of_a_sheet_atom_A": 0.87, "cell_moment_muB": {"r²SCAN+rVV10": 0.0, "HSE06+rVV10": 0.0, "rev-vdW-DF2": 0.0, "RPBE": 0.0}, "highest_filled_and_lowest_empty_level_from_the_upper_vacuum_eV": {"r²SCAN+rVV10": [-5.27, -4.91], "HSE06+rVV10": [-5.59, -4.86]}, "energy_of_bending_the_sheet_alone_eV": 4.89}, "path": {"about": "From above to below, in r²SCAN+rVV10, without the finer mesh. Energies count from the landing from above, and the images' include the smearing's entropy.", "steps": [{"minimum_eV": 0.0, "height_A": 1.86, "nearest_neighbours_A": {"Mo": [2.61, 2.63, 2.63]}}, {"hop": "climbed", "top_eV": 3.03, "images_height_A": [1.86, 1.52, 0.97, 0.43, -0.13, -0.36, -0.93, -1.23, -1.32], "images_eV": [0.0, 0.34, 0.84, 1.94, 2.36, 2.47, 3.03, 2.46, 2.37], "images_cell_moment_muB": [2.0, 2.0, 2.0, 0.0, 0.0, 0.0, 0.0, 0.0, 0.0]}, {"minimum_eV": 2.37, "height_A": -1.32, "nearest_neighbours_A": {"Mo": [2.14, 2.75, 2.87], "Se": [2.34, 2.35, 2.75]}}, {"hop": "climbed", "top_eV": 2.85, "images_height_A": [-1.32, -1.26, -1.41, -1.34, -1.5, -2.11, -2.75], "images_eV": [2.37, 2.85, 2.31, 1.82, 1.87, 2.76, 2.42], "images_cell_moment_muB": [0.0, 0.0, 0.0, 0.0, 0.0, 2.0, 2.0], "its_dips_relaxed": [{"minimum_eV": 1.63, "height_A": -1.16, "nearest_neighbours_A": {"Mo": [2.14, 2.9, 2.9], "Se": [2.34, 2.34, 2.69]}}]}, {"minimum_eV": 2.42, "height_A": -2.75, "nearest_neighbours_A": {"Se": [2.35, 2.35, 2.38], "Mo": [2.69]}}], "crosses_this_far_from_the_axis_A": 1.5, "higher_paths_tops_eV": [3.16, 3.19]}, "structures": {"about": "Cartesian positions in Å, from r²SCAN+rVV10, of the guest and of 24 of the sheet's atoms about its way.", "cell": [[14.866, 8.583, 0.0], [-14.866, 8.583, 0.0], [0.0, 0.0, 17.0]], "empty": ["Mo 3.26 -1.88 -0.04", "Mo 1.57 0.90 -0.10", "Se 3.19 0.00 1.62", "Se 3.29 0.02 -1.70", "Mo 4.93 0.95 0.00", "Mo -1.57 0.90 -0.10", "Se 0.00 0.00 -1.81", "Mo -3.29 3.79 0.00", "Se -1.60 2.76 1.62", "Se -1.66 2.84 -1.70", "Mo 0.00 3.77 -0.04", "Se 1.60 2.76 1.62", "Se 1.66 2.84 -1.70", "Se 0.00 5.67 1.65", "Se 0.00 5.72 -1.65", "Mo 3.29 3.79 0.00", "Mo -3.26 -1.88 -0.04", "Se -1.59 -2.76 1.62", "Se -1.63 -2.86 -1.70", "Mo 0.00 -1.81 -0.10", "Se 1.59 -2.76 1.62", "Se 1.63 -2.86 -1.70", "Se -3.19 0.00 1.62", "Se -3.29 0.02 -1.70"], "landing_from_above": ["Ru 0.02 0.01 1.75", "Mo 3.30 -1.90 -0.03", "Mo 1.61 0.93 -0.10", "Se 3.21 -0.01 1.62", "Se 3.32 0.00 -1.71", "Mo 4.94 0.95 0.00", "Mo -1.61 0.93 -0.10", "Se 0.00 0.00 -1.79", "Mo -3.29 3.79 0.00", "Se -1.59 2.77 1.63", "Se -1.66 2.87 -1.71", "Mo 0.00 3.81 -0.03", "Se 1.60 2.78 1.62", "Se 1.66 2.88 -1.71", "Se 0.00 5.70 1.66", "Se 0.00 5.74 -1.66", "Mo 3.29 3.80 0.00", "Mo -3.29 -1.90 -0.03", "Se -1.61 -2.78 1.62", "Se -1.66 -2.88 -1.71", "Mo 0.00 -1.86 -0.10", "Se 1.61 -2.76 1.63", "Se 1.66 -2.87 -1.71", "Se -3.21 -0.01 1.62", "Se -3.32 0.00 -1.71"], "landing_from_below": ["Ru 1.73 1.00 -2.97", "Mo 3.26 -1.93 -0.07", "Mo 1.57 0.91 -0.28", "Se 3.13 0.02 1.49", "Se 3.48 -0.10 -1.86", "Mo 4.94 0.97 -0.03", "Mo -1.57 0.93 -0.11", "Se -0.13 -0.08 -1.93", "Mo -3.30 3.79 0.01", "Se -1.59 2.76 1.61", "Se -1.70 2.85 -1.72", "Mo -0.04 3.79 -0.07", "Se 1.58 2.70 1.49", "Se 1.65 3.07 -1.86", "Se 0.00 5.66 1.65", "Se -0.03 5.77 -1.65", "Mo 3.31 3.79 -0.03", "Mo -3.26 -1.88 -0.02", "Se -1.57 -2.75 1.62", "Se -1.63 -2.89 -1.68", "Mo 0.02 -1.82 -0.11", "Se 1.60 -2.76 1.61", "Se 1.62 -2.90 -1.72", "Se -3.17 0.01 1.62", "Se -3.32 0.03 -1.68"], "top_of_the_path": ["Ru 0.52 1.29 -1.09", "Mo 3.37 -1.86 0.07", "Mo 2.11 0.85 0.29", "Se 3.52 -0.16 2.02", "Se 3.43 0.00 -1.60", "Mo 5.03 0.95 0.13", "Mo -1.88 0.72 -0.38", "Se -0.53 -0.38 -2.39", "Mo -3.28 3.77 -0.07", "Se -1.55 2.62 1.38", "Se -1.68 2.86 -1.84", "Mo 0.05 3.90 -0.15", "Se 1.66 2.90 1.65", "Se 1.74 3.20 -1.90", "Se -0.01 5.67 1.66", "Se -0.01 5.86 -1.70", "Mo 3.35 3.82 0.04", "Mo -3.37 -1.92 -0.15", "Se -1.65 -2.71 1.51", "Se -1.75 -3.01 -1.79", "Mo -0.17 -1.79 -0.30", "Se 1.47 -2.63 1.54", "Se 1.68 -2.80 -1.68", "Se -3.28 -0.04 1.52", "Se -3.61 -0.06 -1.91"]}, "run_times": ["relaxation with r²SCAN+rVV10 in our DFT code (3 atoms): 7 s on 8 vCPUs (AMD EPYC).", "starting structures, relaxed by the learned potential PET-MAD-S 1.6 (80 atoms): 46 s on 4 vCPUs (AMD EPYC).", "r²SCAN+rVV10 relaxations in our DFT code, with searches for lower electronic states, 30 runs (80 to 81 atoms): 147 to 1,009 s each on 16 vCPUs (AMD EPYC).", "a search for resting places and paths, by the learned potential PET-MAD-S 1.6 (81 atoms): 919 s on 8 vCPUs (AMD EPYC).", "r²SCAN+rVV10 climbing elastic band in our DFT code, with a search for lower electronic states at its top, 10 runs (81 atoms): 516 to 5,057 s each on 16 vCPUs (AMD EPYC).", "single points in our DFT code, with searches for lower electronic states, by r²SCAN+rVV10, rev-vdW-DF2, RPBE, 5 runs (1 to 81 atoms): 30 to 1,179 s each on 16 vCPUs (AMD EPYC).", "HSE06+rVV10 single point in our DFT code, started from r²SCAN+rVV10's, with searches for lower electronic states, 4 runs (1 to 81 atoms): 26 to 118 s each on one H200.", "single points in our DFT code, with searches for lower electronic states, by r²SCAN+rVV10 (80 atoms): 422 s on 16 vCPUs (AMD EPYC).", "HSE06+rVV10 single point in our DFT code, started from r²SCAN+rVV10's, with searches for lower electronic states (80 atoms): 50 s on one H100.", "r²SCAN+rVV10 relaxation of the solid metal in our DFT code (2 atoms): 10 s on 8 vCPUs (AMD EPYC)."]}